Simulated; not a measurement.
{"formula": "Ba4GdMn3O12", "space_group": "R-3m", "property": "band gap", "method": {"name": "HSE06, without phonons or spin–orbit coupling", "program": "The DFT code, with its own PAW data", "known_error": "In our tests on 44 magnetic insulators of 3d metals, HSE06 missed the measured gap, mostly an edge of absorption, by 0.7 eV on average, and was usually too wide."}, "notes": ["HSE06 can hold up moments and open a false gap in a compound that is really a metal, as many with one d electron or a mixed valence are.", "HSE06 with spin–orbit coupling isn't set up here for magnets.", "The remaining notes are on the crystal's structure and ground state.", "r²SCAN+U can choose the wrong magnetic order, or give one to a crystal that really has none."], "caution": "The crystal's structure or ground state is in some doubt; see the notes after the results.", "structure": {"cell": {"a": 5.822, "c": 28.651}, "sites": [["Ba", "6c", 0, 0, 0.1304], ["Ba", "6c", 0, 0, 0.2821], ["Gd", "3a", 0, 0, 0], ["Mn", "3b", 0, 0, 0.5], ["Mn", "6c", 0, 0, 0.4118], ["O", "18h", 0.1461, 0.8539, 0.4582], ["O", "18h", 0.1551, 0.8449, 0.6211]], "relaxed_in": "r²SCAN+U (U = 1.7 eV on Mn)", "starting_structure": "a guess, made by putting other elements into another crystal's structure, and relaxing or resizing it with learned potentials"}, "values": {"band_gap_eV": 0.28, "gap_type": null, "least_direct_gap_eV": null, "band_gap_with_spin_orbit_eV": null, "sizes_of_the_largest_moments_within_atomic_spheres_μB": {"Gd": 6.88, "Mn": 2.7, "O": 0.13}}, "ground_state": {"method": "r²SCAN+U", "program": "dft", "energy_above_hull_meV_per_atom": 15, "band_gap_eV": 0.0, "magnetic_order": "ferrimagnetic", "kind_of_order_is_decided_in_this_method": false}, "notes_on_the_results": {"notes": ["By itself the majority spin has a gap of 0.28 eV, and the minority spin one of 3.97.", "The band edges were sought over the whole zone, but the least direct gap wasn't.", "HSE06's state is the lowest that the DFT code found in a search among other orbitals, spin states and valences, in the ground state's cell and magnetic order.", "It lies 1.5 meV per atom below the state that HSE06 reaches without a search, which has no gap.", "So the result hangs on a very small difference in energy.", "Its electrons have less symmetry than the structure, which wasn't relaxed in that state.", "A distortion would probably widen the gap.", "The search can miss a lower state, and doesn't try orders of the charges or orbitals that need a larger cell.", "The gap is from a k-mesh of 64 points, and changes by under 1% on one of 242.", "The remaining notes are on the crystal's structure and ground state.", "The magnetic order is undecided, since the lowest states are too close to rank with confidence.", "The ground state's Fermi level lies about 0.3 eV below a gap of about 2.5 eV, with 1 hole between them for every 20 atoms. A functional without exact exchange, or a high symmetry, can spread out a carrier that the real crystal traps.", "The crystal comes out as a metal with its U, which suits insulators: a U favours moments, and an order of charges or orbitals that would open a gap can be missed."]}, "run_times": {"this_property": ["HSE06 single point (20 atoms, 64 k-points, spin-polarised): 2.2 min on 16 vCPUs (Intel Xeon).", "HSE06 search for a lower state of the electrons (20 atoms, 64 k-points, spin-polarised): 28 min on 16 vCPUs (Intel Xeon).", "HSE06 single point with a search for the band edges (20 atoms, 64 k-points, spin-polarised): 1.7 min on 16 vCPUs (Intel Xeon).", "HSE06 single point with a search for the band edges, on a denser k-mesh (20 atoms, 242 k-points, spin-polarised): 7.0 min on 16 vCPUs (Intel Xeon).", "Together these used 10 vCPU-hours."]}}